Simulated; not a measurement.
{"formula": "CuScSnS3", "space_group": "Pnma", "property": "band gap", "method": {"name": "HSE06, without phonons or spin–orbit coupling, but for the values that name the coupling", "program": "dft", "known_error": "In our tests on 80 compounds of Cu or Ag, HSE06 missed the measured gap by 0.35 eV on average, and was usually too narrow."}, "notes": ["The change that spin–orbit coupling makes to the gap is from HSE06 made self-consistent with it.", "Coordinates of k are in the reciprocal axes of the conventional cell."], "structure": {"cell": {"a": 9.533, "b": 3.777, "c": 13.954}, "sites": [["Cu", "4c", 0.1501, 0.25, 0.1312], ["Sc", "4c", 0.3425, 0.25, 0.4548], ["Sn", "4c", 0.4561, 0.25, 0.8427], ["S", "4c", 0.2196, 0.25, 0.2888], ["S", "4c", 0.3211, 0.25, 0.0128], ["S", "4c", 0.4881, 0.25, 0.6099]], "relaxed_in": "r²SCAN", "starting_structure": "a calculated one from the Open Quantum Materials Database"}, "values": {"band_gap_eV": 2.38, "gap_type": "indirect", "valence_top_at": "Γ", "conduction_bottom_at": "zone-boundary point k = (0, 0.5, 0.5)", "least_direct_gap_eV": 2.43, "least_direct_gap_at": "Γ", "band_gap_with_spin_orbit_eV": 2.37, "least_direct_gap_with_spin_orbit_eV": 2.42}, "ground_state": {"method": "r²SCAN", "program": "dft", "energy_above_hull_meV_per_atom": 14, "band_gap_eV": 1.66, "band_gap_with_spin_orbit_eV": 1.65, "magnetic_order": "none"}, "run_times": {"this_property": ["HSE06 single point with band energies (24 atoms, 24 k-points, bands at 5 k-points): 36 s on 32 vCPUs (AMD EPYC).", "HSE06 single point with band energies (24 atoms, 10 k-points, bands at 1 k-point): 24 s on 16 vCPUs (AMD EPYC).", "HSE06+SOC single point with band energies (24 atoms, 10 k-points, bands at 1 k-point): 1.8 min on 32 vCPUs (AMD EPYC).", "Together these used 82 vCPU-minutes."]}}